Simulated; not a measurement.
{"formula": "MgZrRuIr", "space_group": "F-43m", "property": "Mössbauer parameters", "of": {"nucleus": "99Ru"}, "method": {"name": "r²SCAN", "program": "dft", "known_error": "In our tests its isomer shifts missed 11 measured ones by 0.06 mm/s on average, of a range of 1.9."}, "notes": ["The parameters are for atoms at rest. Velocities are for the γ ray of 89.4 keV.", "The isomer shift is against Ru metal, from the density at the nucleus by a straight line that is fitted to the measured shifts of 11 sites. Four of those are complex ions, which we calculated in salts of our own choice.", "The values leave out spin–orbit coupling."], "structure": {"cell": {"a": 6.366}, "sites": [["Mg", "4a", 0, 0, 0], ["Zr", "4b", 0.5, 0.5, 0.5], ["Ru", "4c", 0.25, 0.25, 0.25], ["Ir", "4d", 0.75, 0.75, 0.75]], "relaxed_in": "r²SCAN", "starting_structure": "a calculated one from the Alexandria database"}, "values": {"sites": {"Ru": {"isomer_shift_mm_per_s": -0.32, "quadrupole_coupling_mm_per_s": 0}}}, "ground_state": {"method": "r²SCAN", "program": "dft", "energy_above_hull_meV_per_atom": 23, "magnetic_order": "none"}, "notes_on_the_results": {"notes": ["By Löwdin's projections, Ru's d orbitals hold 7.70 electrons. These counts move charge from anions to cations, so they compare only between sites with like neighbours, and to about 0.03 electron."]}, "run_times": {"this_property": ["r²SCAN single point with electric field gradients, 2 runs (4 atoms): 18 s (18×18×18 k-mesh) and 34 s (25×25×25 k-mesh) on 4 vCPUs (AMD EPYC).", "r²SCAN single point (4 atoms, 15×15×15 k-mesh): 15 s on 4 vCPUs (AMD EPYC).", "Together these used 4.5 vCPU-minutes."]}}